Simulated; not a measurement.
{"formula": "C5H4MgN2O5", "space_group": "P2_1", "property": "effective masses", "method": {"name": "r²SCAN+rVV10 without spin–orbit coupling or phonons, as the bare bands' conductivity masses, averaged over each edge's carriers at 300 K", "program": "The DFT code and BoltzTraP2 26.3.1"}, "notes": ["The layers lie in the bc plane.", "A carrier's mass is the harmonic mean over directions.", "The distance to the next band is the least at one k-point, among the states within 0.1 eV of the edge.", "Coordinates of k are in the reciprocal axes of the conventional cell.", "The remaining notes are on the crystal's structure and ground state.", "The gap in r²SCAN+rVV10 is typically 20 to 30% too narrow, by our tests."], "caution": "Some of these results are doubtful; see the notes after them.", "structure": {"cell": {"a": 7.001, "b": 7.41, "c": 7.285, "beta": 118.68}, "sites": [["Mg", "2a", 0.21, 0.0005, 0.3425], ["C", "2a", 0.0596, 0.6748, 0.058], ["C", "2a", 0.1274, 0.2858, 0.6001], ["C", "2a", 0.1581, 0.1817, 0.9588], ["C", "2a", 0.2343, 0.2272, 0.8213], ["C", "2a", 0.5046, 0.1403, 0.1237], ["O", "2a", 0.0423, 0.8784, 0.4714], ["O", "2a", 0.0755, 0.5901, 0.9172], ["O", "2a", 0.2218, 0.2389, 0.4959], ["O", "2a", 0.2211, 0.7524, 0.2102], ["O", "2a", 0.4805, 0.4618, 0.4262], ["N", "2a", 0.3282, 0.1251, 0.1444], ["N", "2a", 0.454, 0.1976, 0.9305], ["H", "2a", 0.3299, 0.6165, 0.7572], ["H", "2a", 0.3782, 0.3796, 0.4396], ["H", "2a", 0.3976, 0.5701, 0.3582], ["H", "2a", 0.4363, 0.7191, 0.1228]], "relaxed_in": "r²SCAN+rVV10", "starting_structure": "a measured one from the Crystallography Open Database"}, "values": {"electron_mass_mₑ": 8.4, "electron_masses_by_direction_mₑ": {"at 6° from [10−1]": 4.4, "at 4° from [101]": 12, "along b": 23}, "electron_mass_within_layers_mₑ": 9.0, "electron_density_of_states_mass_mₑ": 12, "effective_density_of_conduction_states_at_300_K_per_cm3": 1.1e+21, "conduction_bottom_at": "near k = (0.5, 0.33, 0)", "distance_to_the_next_conduction_band_eV": 0.0, "hole_mass_mₑ": 8.5, "hole_masses_by_direction_mₑ": {"along b": 4.4, "at 5° from a": 14, "at 5° from the normal to the ab plane": 19}, "hole_mass_within_layers_mₑ": 7.0, "hole_density_of_states_mass_mₑ": 9.9, "effective_density_of_valence_states_at_300_K_per_cm3": 7.8e+20, "valence_top_at": "near k = (0.19, 0, −0.37)", "distance_to_the_next_valence_band_eV": 0.01}, "ground_state": {"method": "r²SCAN+rVV10", "program": "dft", "energy_above_hull_meV_per_atom": 123, "magnetic_order": "none"}, "notes_on_the_results": {"on_the_method": {"known_error": "We have no test on bands as narrow as its electrons' and holes', whose masses depend strongly on the functional, and whose real carriers often hop as small polarons."}}, "run_times": {"this_property": ["r²SCAN+rVV10 single point with band energies, 6 runs (34 atoms, 32 k-points): from 9 s (bands at 2 k-points) to 69 s (bands at 320 k-points) on 16 vCPUs (AMD EPYC), summing to 4.0 min.", "BoltzTraP2, band interpolation and Boltzmann transport (34 atoms, 4 bands, 408 irreducible k-points): 4 s on 4 vCPUs (Intel Xeon).", "Together these used 65 vCPU-minutes."]}}